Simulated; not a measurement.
{"formula": "LiCl", "space_group": "Fm-3m", "property": "the elastic constants, and the bulk, shear and Young's moduli", "method": {"name": "small strains, starting from the crystal as relaxed in MS2", "program": "VASP 6.6.1", "run_in": "MS2", "as_run": ["VASP strained the relaxed crystal, in MS2."], "in_general": "The cell is strained slightly along each independent direction, its atoms are relaxed, and the elastic constants are read from the stresses, in the ground state's own method and magnetic order. The moduli are Hill's means for a dense polycrystal at 0 K. They say how a perfect crystal gives at first, and nothing of when it yields or breaks. Our DFT code, VASP or ABINIT gives the forces and stresses, and our own scripts fit the constants to them. Outside our DFT code they also relax the atoms, and they correct VASP's stress for its cutoff."}, "notes": ["VASP strained the relaxed crystal, in MS2."], "values": {"bulk_modulus_in_GPa": 37, "shear_modulus_in_GPa": 24, "Young's_modulus_in_GPa": 60}, "structure": {"cell": {"a": 5.086}, "sites": [["Li", "4a", 0, 0, 0], ["Cl", "4b", 0.5, 0.5, 0.5]], "relaxed_in": "MS2", "starting_structure": "a measured one from the Crystallography Open Database"}, "notes_on_the_results": {"notes": ["Elastic constants in GPa (atoms relaxed under strains of about 1%): C₁₁ = 63.2, C₁₂ = 24.5, C₄₄ = 28.5.", "A polycrystal, by Hill's mean: bulk modulus 37.4 GPa, shear modulus 24.4 GPa, Young's modulus 60.1 GPa, Poisson's ratio 0.23."]}, "run_times": {"this_calculation": ["The learned potential PET-OMat, finite-difference Hessian to precondition DFT's relaxation, 2 runs (2 atoms): 1 s each on 4 vCPUs (AMD EPYC).", "VASP, MS2 relaxation in a fixed cell for the elastic constants, 2 runs (2 atoms, 8×8×8 k-mesh, 1 step): 30 s each on 4 vCPUs (AMD EPYC).", "Together these used 4.1 vCPU-minutes."]}}